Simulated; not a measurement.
{"formula": "LaVOS2", "space_group": "C2/m", "property": "electric field gradients and quadrupole couplings", "method": {"name": "r²SCAN", "program": "dft", "known_error": "In our tests on 74 crystals, none a known magnet or with a U, 83 quadrupole couplings lay typically 10% from the measured ones, but small ones can be far off, and in four salts with nearly degenerate d orbitals Fe's Mössbauer splittings were mostly 1.6 to 3 times too large."}, "notes": ["The gradients are for atoms at rest. Vzz is the tensor's principal value of largest size. A coupling is the size of eQVzz/h, for the isotope's tabulated quadrupole moment Q (Stone, IAEA, INDC(NDS)-0833, 2021). A site's number counts its element's sites in the structure's order.", "The gradients are those of the magnetic state, whose order, uneven filling of the orbitals or slight distortion can give a site a gradient or an asymmetry that the structure's symmetry forbids. Where it makes a site's atoms differ, the largest is given. An NQR line leaves out the hyperfine field of that order, which would split it.", "The remaining notes are on the crystal's structure and ground state.", "r²SCAN can choose the wrong magnetic order, or give one to a crystal that really has none."], "caution": "Some of these results are doubtful; see the notes after them.", "structure": {"cell": {"a": 11.532, "b": 3.764, "c": 8.115, "beta": 90.5}, "sites": [["La", "4i", 0.2358, 0, 0.7097], ["V", "2a", 0, 0, 0], ["V", "2d", 0, 0.5, 0.5], ["O", "4i", 0.3357, 0, 0.4409], ["S", "4i", 0.041, 0, 0.301], ["S", "4i", 0.3646, 0, 0.035]], "relaxed_in": "r²SCAN", "starting_structure": "a guess, made by putting other elements into another crystal's structure, and relaxing or resizing it with learned potentials"}, "values": {"sites": {"La": {"Vzz_1e21_V_per_m2": 11.7, "asymmetry": 0.74, "isotope": "139La", "quadrupole_coupling_size_MHz": 58.3, "highest_NQR_line_MHz": 11.8}, "V1": {"Vzz_1e21_V_per_m2": 6.97, "asymmetry": 0.01, "Vzz_axis": "at 58° to its shortest bond (to S)", "isotope": "51V", "quadrupole_coupling_size_MHz": 8.77, "highest_NQR_line_MHz": 1.88}, "V2": {"Vzz_1e21_V_per_m2": 8.79, "asymmetry": 0.27, "Vzz_axis": "along b", "isotope": "51V", "quadrupole_coupling_size_MHz": 11.1, "highest_NQR_line_MHz": 2.35}, "O": {"Vzz_1e21_V_per_m2": -2.13, "asymmetry": 0.54, "isotope": "17O", "quadrupole_coupling_size_MHz": 1.32, "highest_NQR_line_MHz": 0.377}, "S1": {"Vzz_1e21_V_per_m2": -1.94, "asymmetry": 0.57, "isotope": "33S", "quadrupole_coupling_size_MHz": 3.25, "highest_NQR_line_MHz": 1.71}, "S2": {"Vzz_1e21_V_per_m2": -3.54, "asymmetry": 0.89, "isotope": "33S", "quadrupole_coupling_size_MHz": 5.94, "highest_NQR_line_MHz": 3.34}}}, "ground_state": {"method": "r²SCAN", "program": "dft", "energy_above_hull_meV_per_atom": 3, "magnetic_order": "antiferromagnetic", "kind_of_order_is_decided_in_this_method": false}, "notes_on_the_results": {"notes": ["Where the asymmetry is near 1, Vzz's sign and axis say little.", "The remaining notes are on the crystal's structure and ground state.", "The magnetic order is undecided, since the lowest states are too close to rank with confidence.", "Without a U, the gap in r²SCAN of a compound with moments on an open d shell can be several times too narrow."]}, "run_times": {"this_property": ["r²SCAN single point with electric field gradients, 2 runs (20 atoms, 270 k-points, spin-polarised): 2.4 to 6.1 min each on 16 vCPUs.", "r²SCAN single point (20 atoms, 270 k-points, spin-polarised): 1.7 min on 16 vCPUs (AMD EPYC).", "Together these used 2.7 vCPU-hours."]}}